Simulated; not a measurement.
{"formula": "Pt3GaB", "space_group": "P2_1/m", "property": "plasma frequency and Fermi velocity", "method": {"name": "r²SCAN", "program": "The DFT code and BoltzTraP2 26.3.1", "known_error": "In our tests on 28 metals, its plasma frequencies missed the measured ones by 13% in the median and were mostly too high, most of all in the magnets Fe and FeSn, at 1.7 and 2.6 times the measured."}, "notes": ["BoltzTraP2 interpolated the bands from 2856 irreducible k-points. The sums over the Fermi surface are at 300 K, without spin–orbit coupling. The plasma frequency is Drude's, unscreened. All electrons are taken to have one mean free path λ, which isn't calculated. Correlations that make electrons heavier are left out."], "caution": "The crystal's structure or ground state is in some doubt; see the notes after the results.", "values": {"plasma_frequency_eV": 4.6, "rms_fermi_velocity_1e5_m_per_s": 7.06, "resistivity_times_mean_free_path_1e-16_ohm_m2": 17.5, "lowest_plasma_frequency_eV": 3.36, "highest_plasma_frequency_eV": 5.12, "resistivity_times_mean_free_path_along_best_axis_1e-16_ohm_m2": 14.3, "resistivity_times_mean_free_path_along_worst_axis_1e-16_ohm_m2": 30.1}, "structure": {"cell": {"a": 6.546, "b": 3.362, "c": 7.115, "beta": 115.67}, "sites": [["Pt", "2e", 0.0034, 0.25, 0.3201], ["Pt", "2e", 0.3221, 0.25, 0.9787], ["Pt", "2e", 0.6219, 0.25, 0.4101], ["Ga", "2e", 0.7584, 0.25, 0.8044], ["B", "2e", 0.2168, 0.25, 0.6547]], "relaxed_in": "r²SCAN", "starting_structure": "a calculated one from the Alexandria database"}, "ground_state": {"method": "r²SCAN", "program": "dft", "energy_above_hull_meV_per_atom": 97, "magnetic_order": "none"}, "notes_on_the_results": {"notes": ["The plasma frequency is 5.12 eV along b, 5.10 at 12° from a and 3.36 at 12° from the normal to the ab plane, with a root mean square of 4.60. On their own k-mesh, these sums have 0.23 states per eV and atom at the Fermi level.", "The resistivity times λ is 14.3 × 10⁻¹⁶ Ω m² at 11° from a, 14.7 along b and 30.1 at 11° from the normal to the ab plane, with a harmonic mean of 17.5.", "The remaining notes are on the crystal's structure and ground state.", "Started from a learned potential's guess instead, DFT relaxes the crystal into another form, with space group P2_1/m and 13.80 Å³ per atom, which is 19 meV per atom lower.", "Another structure of this formula, one from Alexandria in space group R32, lies 88 meV per atom below the crystal."]}, "run_times": {"this_property": ["r²SCAN single point with band energies, 8 runs (10 atoms, 324 k-points): from 10 s (bands at 150 k-points) to 29 s (bands at 1,428 k-points) on 16 vCPUs (Intel Xeon), summing to 2.7 min.", "BoltzTraP2, band interpolation and Boltzmann transport, 4 runs (10 atoms, 4 bands): from 5 s (150 irreducible k-points) to 39 s (2,856 irreducible k-points) on 4 vCPUs (AMD EPYC), summing to 59 s.", "Together these used 47 vCPU-minutes."]}}